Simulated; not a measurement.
{"formula": "Ba2LuOsO6", "space_group": "Fm-3m", "property": "magnetocrystalline anisotropy and orbital moments", "method": {"name": "r²SCAN with spin–orbit coupling, in the projected form, by second variation", "program": "dft", "known_error": "On insulators with first-row d³ or high-spin d⁵ ions in our tests, it missed the measured anisotropy by up to 0.35 meV per magnetic atom. On eight of those in the DFT code, second variation missed by up to 0.13 meV, which was half of that crystal's measured value, and gave the wrong sign for one with a tiny anisotropy. r²SCAN has no unique form for spins that can tilt. On 60 random magnets with small cells, in the DFT code but with older PAW data and coarser k-meshes, the spin–orbit part in its multicollinear form, which we trust less, differed from the projected form's by a median of 21%, and had the other sign for 6. In the projected form, second variation came within 10% of self-consistent runs for 56 of the 58 of those that had both."}, "notes": ["These values belong to the calculated collinear order, which may well not be the real one, and another order would have others.", "With so heavy an element, second variation can be a third off a self-consistent result.", "With 4d and 5d ions we have set three insulators against measurements, whose sizes are uncertain by a factor of two or three. For SrRu₂O₆ and NaOsO₃ r²SCAN gave the measured easy axis, but a smaller size, by up to about five times, or fifteen with canting left out. For (NH₄)₂ReF₆, with rubidium standing in for its ammonium, it gave about twice the size that a powder's susceptibility suggests, and the other sign.", "The anisotropy is for 0 K, and includes the dipolar energy. We haven't tested the orbital moments against measurements.", "The remaining notes are on the crystal's structure and ground state.", "The magnetic orders were compared without spin–orbit coupling, which is strong on Os, and can change which is lowest.", "r²SCAN can choose the wrong magnetic order, or give one to a crystal that really has none."], "caution": "The crystal's structure or ground state is in some doubt; see the notes after the results.", "values": {"anisotropy_constant_MJ_per_m3": 2.16, "anisotropy_energy_meV_per_magnetic_atom": 1.9, "easy_axis": "c", "direction_is_clear_of_the_known_error": true, "orbital_moments_μB": {"spins along c": {"Os": -0.087, "O": 0.009}, "spins along [110]": {"Os": -0.086, "O": 0.009}}}, "structure": {"cell": {"a": 8.3}, "sites": [["Ba", "8c", 0.25, 0.25, 0.25], ["Lu", "4a", 0, 0, 0], ["Os", "4b", 0.5, 0.5, 0.5], ["O", "24e", 0.2629, 0, 0]], "relaxed_in": "r²SCAN", "starting_structure": "a calculated one from the Alexandria database"}, "ground_state": {"method": "r²SCAN", "program": "dft", "energy_above_hull_meV_per_atom": 0, "magnetic_order": "antiferromagnetic"}, "notes_on_the_results": {"notes": ["In the calculated order, spins are opposed in 2/3 of the Os–Os pairs at 5.87 Å and in none at 8.30 Å. The real crystal's pattern can be another.", "Spin–orbit coupling is added to the collinear state by second variation. In r²SCAN the spin moments within atomic spheres are Os ±1.34, O ±0.11 μB. Without spin–orbit coupling, and on a rough k-mesh, the gap is about 0.7 eV.", "The easy axis is c. Spins at right angles to it, along [110], cost 1.93 meV per magnetic atom more, so K = 2.16 MJ/m³. The order has less symmetry than the crystal, and this is for the domain whose spins are reversed by the shortest step along [011] and kept by that along [110].", "In meV per magnetic atom, the energy along [110] less that along c is made of +1.94 from spin–orbit coupling in second variation and −0.01 from the dipolar fields between the atoms (without a sample's shape). Half the change in each element's spin–orbit energy is Ba −0.12, Lu +0.03, Os +1.86, O +0.01. That splits what two elements cause together equally between them, and would add up to the first part if second order were exact.", "Orbital moments are means over a site's atoms, projected on orthogonalised (Löwdin) atomic orbitals, in second variation, and positive where parallel to the atom's spin.", "The dipolar part is summed over the spin density of the run without spin–orbit coupling. It leaves out each atom's field on itself, taking an atom to be all the points that lie nearest to it.", "In its projected form, r²SCAN sees the spin density only along the direction that is being tested, so a tilt of the spins away from that direction has no exchange field.", "The finest k-mesh has 512 points, with a smearing of 0.05 eV. The directions are compared by their free energies at that smearing. The PAW data and the cutoff, of 594 eV, are the defaults of the DFT code.", "The remaining notes are on the crystal's structure and ground state.", "Without a U, the gap in r²SCAN of a compound with moments on an open d shell can be several times too narrow."]}, "run_times": {"this_property": ["r²SCAN single point (20 atoms, 64 k-points, spin-polarised): 43 s on 4 vCPUs (Intel Xeon).", "NumPy and SciPy, dipolar sum over the spin density: 25 s on 4 vCPUs (Intel Xeon).", "r²SCAN single point with force-theorem magnetic anisotropy, continued from the converged state, 2 runs (20 atoms, 64 k-points, spin-polarised): 2.1 min and 4.9 min (512-point k-mesh for the non-self-consistent bands) on 4 vCPUs (Intel Xeon).", "Together these used 33 vCPU-minutes."]}}